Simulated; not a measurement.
{"formula": "CuAlTeSe", "space_group": "Cc", "property": "lattice thermal conductivity", "of": {"temperature_K": 300}, "method": {"name": "the phonons' Boltzmann equation with three-phonon, four-phonon and isotope scattering, and wave-like tunnelling between branches, on forces from r²SCAN", "program": "The DFT code, phono3py 4.13 and FourPhonon 1.3, with our own scripts for the force constants", "known_error": "In our test of r²SCAN near 300 K on 44 crystals that are bonded in three dimensions, it lay typically 13% above single crystals' measured values and 50% above polycrystals', and one in ten was off by a factor of 2."}, "notes": ["Te and Se are ordered here on sites with like surroundings, over which a real sample may mix them at random. The conductivity is the ordered model's. Scattering by disorder is left out, so the disordered alloy's may be several times lower, above all where it mixes unlike masses.", "The conductivity is a mean over directions, for the perfect lattice as it is at 0 K, whether or not that survives to this temperature.", "The force constants were fitted to the forces in 178 randomly displaced supercells, with Born charges found by perturbation theory with r²SCAN.", "The strongest bonds set the cubic forces' share, which says little of a loosely held atom.", "The carriers' medians are weighted by the heat that each mode carries, and that of the free path needn't be the product of the other two. These medians follow whichever modes still carry the heat, so more scattering can raise them.", "Branches are counted from the lowest at each wavevector.", "The phonons' mesh has 1,458 wavevectors, and a listed mode's share of the heat is that of all its equivalent wavevectors together. The modes nearest Γ also stand for the longer waves that the mesh misses, so their shares, and those of the lowest frequencies, depend on the mesh.", "Tunnelling between branches is in the conductivity, and is left out of the shares of the heat and of the medians.", "The grains' walls are taken to scatter every phonon. The values by axis within one grain have the bulk crystal's tunnelling.", "Wavevectors q are in the reciprocal axes of the conventional cell. After ≡ comes the shortest equivalent one.", "The values leave out spin–orbit coupling.", "The remaining notes are on the crystal's structure and ground state.", "r²SCAN puts Cu's and Ag's filled d levels too high, so such a compound's gap is typically 0.6 to 1.1 eV too narrow, and can close."], "structure": {"cell": {"a": 8.228, "b": 8.225, "c": 7.037, "beta": 124.99}, "sites": [["Cu", "4a", 0, 0.1375, 0], ["Al", "4a", 0.0245, 0.3869, 0.499], ["Te", "4a", 0.1355, 0.1218, 0.7498], ["Se", "4a", 0.1385, 0.3758, 0.2491]], "relaxed_in": "r²SCAN", "starting_structure": "a calculated one from the Open Quantum Materials Database"}, "values": {"conductivity_W_per_m_K": 6.6, "conductivity_by_axis_W_per_m_K": {"a": 6.5, "b": 6.1, "c": 7.1}, "isotopically_pure_conductivity_W_per_m_K": 6.7, "conductivity_in_100_nm_grains_W_per_m_K": 2.9, "conductivity_by_axis_within_one_100_nm_grain_W_per_m_K": {"a": 2.9, "b": 2.8, "c": 3.0}, "frequency_below_which_heat_is_carried_in_100_nm_grains_cm-1": {"50%": 46, "90%": 113}, "percent_of_heat_by_the_lowest_three_branches_in_100_nm_grains": 71, "lattice_thermal_diffusivity_mm2_per_s": 4.2, "isochoric_heat_capacity_MJ_per_m3_K": 1.58, "heat_carriers": {"median_free_path_nm": 150, "median_speed_km_per_s": 2.2, "median_lifetime_ps": 59, "percent_of_heat_capacity_that_carries_half_the_heat": 0.56}, "frequency_below_which_heat_is_carried_cm-1": {"50%": 32, "90%": 72}, "percent_of_heat_by_frequency_cm-1": {"0 to 20": 24, "20 to 40": 39, "40 to 60": 23, "60 to 80": 5, "80 to 100": 2, "100 to 120": 2, "over 120": 4}, "percent_of_heat_by_branch": {"1": 39, "2": 30, "3": 18, "4": 1, "5": 3, "6": 1, "7 to 24": 8}, "modes_that_carry_the_most_heat": [{"branch": 1, "at": "q = (1/9, 1/9, −1/9)", "equivalent_wavevectors": 4, "frequency_cm-1": 16, "speed_km_per_s": 2.6, "lifetime_ps": 250, "percent_of_heat": 2.4}, {"branch": 1, "at": "q = (1/9, 1/9, 0)", "equivalent_wavevectors": 4, "frequency_cm-1": 16, "speed_km_per_s": 2.7, "lifetime_ps": 230, "percent_of_heat": 2.3}, {"branch": 1, "at": "q = (0, 1/9, 0)", "equivalent_wavevectors": 2, "frequency_cm-1": 9, "speed_km_per_s": 1.9, "lifetime_ps": 880, "percent_of_heat": 2.2}, {"branch": 1, "at": "q = (1/9, 0, −1/9)", "equivalent_wavevectors": 2, "frequency_cm-1": 12, "speed_km_per_s": 2.2, "lifetime_ps": 480, "percent_of_heat": 2.1}, {"branch": 2, "at": "q = (1/9, 0, −1/9)", "equivalent_wavevectors": 2, "frequency_cm-1": 13, "speed_km_per_s": 2.4, "lifetime_ps": 380, "percent_of_heat": 1.9}, {"branch": 3, "at": "q = (1/9, 1/9, −1/9)", "equivalent_wavevectors": 4, "frequency_cm-1": 32, "speed_km_per_s": 4.3, "lifetime_ps": 72, "percent_of_heat": 1.9}, {"branch": 1, "at": "q = (1/9, 0, 0)", "equivalent_wavevectors": 2, "frequency_cm-1": 12, "speed_km_per_s": 2.2, "lifetime_ps": 410, "percent_of_heat": 1.8}, {"branch": 3, "at": "q = (1/9, 0, 0)", "equivalent_wavevectors": 2, "frequency_cm-1": 26, "speed_km_per_s": 4.7, "lifetime_ps": 90, "percent_of_heat": 1.7}], "heat_capacity_weighted_anharmonic_linewidth_percent_of_frequency": 1.6, "cubic_forces_at_classical_thermal_displacements_percent_of_harmonic": 20, "four_phonon_percent_of_heat_carrying_phonons_scattering": 13, "tunnelling_percent_of_conductivity": 1}, "ground_state": {"method": "r²SCAN", "program": "dft", "energy_above_hull_meV_per_atom": 16, "magnetic_order": "none"}, "notes_on_the_results": {"notes": ["The conductivity would be 16% higher without four-phonon scattering, and 1% lower in the relaxation-time approximation.", "Our own correction for the longest sound waves, which phono3py's mesh samples poorly, gives 14% of the conductivity.", "By the fitted force constants, the lowest optical mode at Γ is 63 cm⁻¹, moving the atoms mostly along b, with 50% of its kinetic energy on Cu, 29% on Te and 19% on Se; and the lowest mode of the waves that double the cell, at the zone-boundary point q = (1, 0, 0) ≡ (0, 1, 0), is 50 cm⁻¹, with 53% of its kinetic energy on Te and 39% on Cu.", "A separate calculation of its harmonic spectrum, by frozen waves, found no imaginary mode at its own wavevectors."]}, "run_times": {"this_property": ["Drawing of randomly displaced supercells: 2 s on 4 vCPUs (Intel Xeon).", "r²SCAN single point, 94 runs: from 8 s (32 atoms, 12 k-points) to 31 s (40 atoms, 16 k-points) on 16 vCPUs, summing to 21 min.", "r²SCAN single point, 88 runs: from 19 s (24 atoms, 9 k-points) to 39 s (40 atoms, 6 k-points) on 4 vCPUs (AMD EPYC), summing to 41 min.", "r²SCAN DFPT permittivity and Born charges with their ground state (8 atoms, 75 k-points, 320-point k-mesh for the density and further k-points of its own for the field's response): 65 s on 16 vCPUs (AMD EPYC).", "phono3py and FourPhonon, phonon Boltzmann transport with three-phonon scattering and randomly sampled four-phonon processes, after a fit of force constants to given forces (8 atoms, 1,458 three-phonon q-points): 4.0 min on 16 vCPUs (Intel Xeon).", "Together these used 9.6 vCPU-hours."]}}